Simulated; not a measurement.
{"series": "Core levels of the products of the adsorption of compounds of Al on bare Ir(111)", "what_changes": "the ligands", "about": "These values are gathered from the members' own records, and the series may have further members that aren't given here. A pair of members is compared in the methods that have both. The methods disagree on it if two put it in opposite orders, each by more than any stated margin, and it's otherwise too close to tell if one is within that margin. Signs are counted likewise. A percentage is null where the mean size is within the margin. Agreement between methods doesn't show that they're right.", "quantities": [{"quantity": "Al 2p3/2 binding energy from the Fermi level, in eV", "methods_and_checks": ["Plane-wave PAW DFT in VASP 6.6.1, as the difference of total energies with and without a core hole, corrected on a surface for the hole's periodic images. Each functional takes the same structure, which r²SCAN+rVV10 in our DFT code relaxed, mostly from a learned potential's proposal. Each element's binding energies are tied to one measured line, so the functionals' agreement on their size shows little, and it's their changes between members that test them. The runs have a frozen core, and on our test molecules r²SCAN's 2p shifts of Al, Si, P and S were on average 6 to 7% larger than all-electron PySCF's, by up to 0.6 eV, and some metals' were off by as large a share or more. A small shift whose initial- and final-state parts nearly cancel can be off by a larger one. A member with unlike atoms of an element gives the sort that its note names. Unless the quantity names an element, that atom can be of another element from one member to the next, as the one that binds comes first. Outside metals each face has its own zero, its vacuum level, so a change of binding energy between faces includes that of their potentials, and spectra wouldn't show it as it stands. Members can differ in their site and coverage, and their own records have the known errors."], "members": [{"member": "AlHMe2", "note": "2p3/2 of Al in CH3Al, bonded to C, and to 3 Ir of the surface; its sort is unchecked against measurements", "r²SCAN": 72.34, "RPBE": 72.41, "PBEsol": 72.4}, {"member": "AlH3(NMe3)", "note": "2p3/2 of Al in C3H9AlN, bonded to N, and to 3 Ir of the surface; its sort is unchecked against measurements", "r²SCAN": 73.62, "RPBE": 73.62, "PBEsol": 73.52}], "agreement": {"margin": 0.1, "all methods": {"on_each_member's_sign": {"agree": 2, "disagree": 0}, "on_each_pair's_order": {"agree": 1, "disagree": 0}}, "RPBE against r²SCAN": {"on_each_member's_sign": {"agree": 2, "disagree": 0}, "on_each_pair's_order": {"agree": 1, "disagree": 0}, "mean_difference": 0.035, "mean_absolute_difference_as_percent_of_the_mean_size": 0.0, "mean_absolute_difference_in_changes_between_members_as_percent_of_their_mean_size": 5.5}, "PBEsol against r²SCAN": {"on_each_member's_sign": {"agree": 2, "disagree": 0}, "on_each_pair's_order": {"agree": 1, "disagree": 0}, "mean_difference": -0.02, "mean_absolute_difference_as_percent_of_the_mean_size": 0.1, "mean_absolute_difference_in_changes_between_members_as_percent_of_their_mean_size": 12.5}}}, {"quantity": "shift of the named atom's line from the free molecule's, in eV", "methods_and_checks": ["Plane-wave PAW DFT in VASP 6.6.1, as the difference of total energies with and without a core hole, corrected on a surface for the hole's periodic images. Each functional takes the same structure, which r²SCAN+rVV10 in our DFT code relaxed, mostly from a learned potential's proposal. Each element's binding energies are tied to one measured line, so the functionals' agreement on their size shows little, and it's their changes between members that test them. The runs have a frozen core, and on our test molecules r²SCAN's 2p shifts of Al, Si, P and S were on average 6 to 7% larger than all-electron PySCF's, by up to 0.6 eV, and some metals' were off by as large a share or more. A small shift whose initial- and final-state parts nearly cancel can be off by a larger one. A member with unlike atoms of an element gives the sort that its note names. Unless the quantity names an element, that atom can be of another element from one member to the next, as the one that binds comes first. Outside metals each face has its own zero, its vacuum level, so a change of binding energy between faces includes that of their potentials, and spectra wouldn't show it as it stands. Members can differ in their site and coverage, and their own records have the known errors."], "members": [{"member": "AlHMe2", "note": "2p3/2 of Al in CH3Al, bonded to C, and to 3 Ir of the surface; counted from free AlHMe2's Al bonded to H and 2 C; its sort is unchecked against measurements", "r²SCAN": -1.9, "RPBE": -1.99, "PBEsol": -1.74}, {"member": "AlH3(NMe3)", "note": "2p3/2 of Al in C3H9AlN, bonded to N, and to 3 Ir of the surface; counted from free AlH3(NMe3)'s Al bonded to 3 H and N; its sort is unchecked against measurements", "r²SCAN": 0.7, "RPBE": 0.52, "PBEsol": 0.73}], "agreement": {"margin": 0.1, "all methods": {"on_each_member's_sign": {"agree": 2, "disagree": 0}, "on_each_pair's_order": {"agree": 1, "disagree": 0}}, "RPBE against r²SCAN": {"on_each_member's_sign": {"agree": 2, "disagree": 0}, "on_each_pair's_order": {"agree": 1, "disagree": 0}, "mean_difference": -0.135, "mean_absolute_difference_as_percent_of_the_mean_size": 10.4, "mean_absolute_difference_in_changes_between_members_as_percent_of_their_mean_size": 3.5}, "PBEsol against r²SCAN": {"on_each_member's_sign": {"agree": 2, "disagree": 0}, "on_each_pair's_order": {"agree": 1, "disagree": 0}, "mean_difference": 0.095, "mean_absolute_difference_as_percent_of_the_mean_size": 7.3, "mean_absolute_difference_in_changes_between_members_as_percent_of_their_mean_size": 5.0}}}, {"quantity": "C 1s binding energy from the Fermi level, in eV", "methods_and_checks": ["Plane-wave PAW DFT in VASP 6.6.1, as the difference of total energies with and without a core hole, corrected on a surface for the hole's periodic images. Each functional takes the same structure, which r²SCAN+rVV10 in our DFT code relaxed, mostly from a learned potential's proposal. Each element's binding energies are tied to one measured line, so the functionals' agreement on their size shows little, and it's their changes between members that test them. The runs have a frozen core, and on our test molecules r²SCAN's 2p shifts of Al, Si, P and S were on average 6 to 7% larger than all-electron PySCF's, by up to 0.6 eV, and some metals' were off by as large a share or more. A small shift whose initial- and final-state parts nearly cancel can be off by a larger one. A member with unlike atoms of an element gives the sort that its note names. Unless the quantity names an element, that atom can be of another element from one member to the next, as the one that binds comes first. Outside metals each face has its own zero, its vacuum level, so a change of binding energy between faces includes that of their potentials, and spectra wouldn't show it as it stands. Members can differ in their site and coverage, and their own records have the known errors."], "members": [{"member": "AlHMe2", "note": "1s of C in CH3, bonded to 3 H, and to Ir of the surface; its sort is unchecked against measurements", "r²SCAN": 282.69, "RPBE": 282.8, "PBEsol": 282.83}, {"member": "AlH3(NMe3)", "note": "1s of C in C3H9AlN, bonded to 3 H and N; its own record has a doubt; its sort is unchecked against measurements. With a hole in every cell the work function is under 2 eV, so the species probably draws too many electrons.", "r²SCAN": 287.74, "RPBE": 287.6, "PBEsol": 287.53}], "agreement": {"margin": 0.1, "all methods": {"on_each_member's_sign": {"agree": 2, "disagree": 0}, "on_each_pair's_order": {"agree": 1, "disagree": 0}}, "RPBE against r²SCAN": {"on_each_member's_sign": {"agree": 2, "disagree": 0}, "on_each_pair's_order": {"agree": 1, "disagree": 0}, "mean_difference": -0.015, "mean_absolute_difference_as_percent_of_the_mean_size": 0.0, "mean_absolute_difference_in_changes_between_members_as_percent_of_their_mean_size": 5.0}, "PBEsol against r²SCAN": {"on_each_member's_sign": {"agree": 2, "disagree": 0}, "on_each_pair's_order": {"agree": 1, "disagree": 0}, "mean_difference": -0.035, "mean_absolute_difference_as_percent_of_the_mean_size": 0.1, "mean_absolute_difference_in_changes_between_members_as_percent_of_their_mean_size": 6.9}}}, {"quantity": "shift from the substrate's own line, of a surface atom that the species has changed, in eV", "methods_and_checks": ["Plane-wave PAW DFT in VASP 6.6.1, as the difference of total energies with and without a core hole, corrected on a surface for the hole's periodic images. Each functional takes the same structure, which r²SCAN+rVV10 in our DFT code relaxed, mostly from a learned potential's proposal. Each element's binding energies are tied to one measured line, so the functionals' agreement on their size shows little, and it's their changes between members that test them. The runs have a frozen core, and on our test molecules r²SCAN's 2p shifts of Al, Si, P and S were on average 6 to 7% larger than all-electron PySCF's, by up to 0.6 eV, and some metals' were off by as large a share or more. A small shift whose initial- and final-state parts nearly cancel can be off by a larger one. A member with unlike atoms of an element gives the sort that its note names. Unless the quantity names an element, that atom can be of another element from one member to the next, as the one that binds comes first. Outside metals each face has its own zero, its vacuum level, so a change of binding energy between faces includes that of their potentials, and spectra wouldn't show it as it stands. Members can differ in their site and coverage, and their own records have the known errors."], "members": [{"member": "AlHMe2", "note": "4f7/2 of surface Ir bonded to 9 Ir, and to C of the species; its sort is unchecked against measurements", "r²SCAN": -0.31, "RPBE": -0.3, "PBEsol": -0.3}, {"member": "AlH3(NMe3)", "note": "4f7/2 of surface Ir bonded to H and 9 Ir, and to Al of the species; its sort is unchecked against measurements", "r²SCAN": -0.09, "RPBE": -0.11, "PBEsol": -0.13}], "agreement": {"margin": 0.1, "all methods": {"on_each_member's_sign": {"agree": 1, "disagree": 0, "too_close_to_tell": 1}, "on_each_pair's_order": {"agree": 1, "disagree": 0}}, "RPBE against r²SCAN": {"on_each_member's_sign": {"agree": 1, "disagree": 0, "too_close_to_tell": 1}, "on_each_pair's_order": {"agree": 1, "disagree": 0}, "mean_difference": -0.005, "mean_absolute_difference_as_percent_of_the_mean_size": 7.5, "mean_absolute_difference_in_changes_between_members_as_percent_of_their_mean_size": 13.6}, "PBEsol against r²SCAN": {"on_each_member's_sign": {"agree": 1, "disagree": 0, "too_close_to_tell": 1}, "on_each_pair's_order": {"agree": 1, "disagree": 0}, "mean_difference": -0.015, "mean_absolute_difference_as_percent_of_the_mean_size": 12.5, "mean_absolute_difference_in_changes_between_members_as_percent_of_their_mean_size": 22.7}}}]}